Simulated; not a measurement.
{"formula": "AlV4S8", "space_group": "F-43m", "property": "relaxed structure and ground state", "method": {"name": "rev-vdW-DF2", "program": "VASP 6.6.1", "in_general": "The crystal is relaxed with density functional theory in VASP, a plane-wave PAW code, using rev-vdW-DF2, a nonlocal van der Waals functional, with spin. DFT starts from a learned potential's guess (PET-MAD or PET-OMat) where that lies near the starting structure, and from the starting structure too where the guess goes far. A few collinear magnetic orders are tried wherever a moment survives, and the relaxation keeps the starting symmetry unless such an order lowers it. All this is at 0 K, for perfectly ordered crystals, without zero-point energy, spin–orbit coupling or a Hubbard U. VASP gives the energies, forces and stresses, and our own optimiser moves the atoms and the cell, with the stress corrected for the finite cutoff.", "caveats": ["This functional's exchange is a GGA's, which makes a magnetic insulator's gap far too narrow, or closes it. In our test rev-vdW-DF2 gave NiCl₂ 1.0 eV, where HSE06 gave 4.2.", "The ground state's runs didn't search the filling of the open d or f shell, so a state of lower energy, perhaps with a gap, may have been missed."]}, "notes": ["This functional's exchange is a GGA's, which makes a magnetic insulator's gap far too narrow, or closes it. In our test rev-vdW-DF2 gave NiCl₂ 1.0 eV, where HSE06 gave 4.2."], "values": {"volume_Å3_per_atom": 17.02, "density_g_per_cm3": 3.66, "formation_energy_eV_per_atom": -1.089, "band_gap_eV": 0.0, "magnetic_order": "ferrimagnetic", "net_spin_moment_μB_per_formula_unit": 0.99, "largest_atomic_spin_moment_μB": 0.42}, "structure": {"cell": {"a": 9.601}, "sites": [["Al", "4a", 0, 0, 0], ["V", "16e", 0.3959, 0.3959, 0.3959], ["S", "16e", 0.1359, 0.1359, 0.1359], ["S", "16e", 0.6301, 0.6301, 0.6301]], "relaxed_in": "rev-vdW-DF2", "starting_structure": "a calculated one from the Materials Project", "before_relaxation": {"space_group": "F-43m", "cell": {"a": 9.713}, "sites": [["Al", "4a", 0, 0, 0], ["V", "16e", 0.3944, 0.3944, 0.3944], ["S", "16e", 0.1354, 0.1354, 0.1354], ["S", "16e", 0.6293, 0.6293, 0.6293]]}}, "notes_on_the_results": {"notes": ["Relaxed AlV₄S₈: space group F-43m, 13 atoms in the primitive cell, 17.02 Å³ per atom, 3.66 g/cm³", "Neighbours: Al has 4 S at 2.26 Å [AlS₄ tetrahedron]. V has 6 S (3 at 2.28 and 3 at 2.53 Å) and 3 V at 2.83 Å [VS₆ octahedron, uneven bonds, angles 75 to 102°]. S1 has 1 Al at 2.26 Å and 3 V at 2.53 Å. S2 has 3 V at 2.28 Å.", "Formation energy: −1.089 eV per atom, from fcc Al (space group Fm-3m), bcc V (space group Im-3m) and orthorhombic S₈ (space group Fddd).", "Magnetism: undecided, since the lowest states are too close to rank with confidence. One has opposed spins and no net moment, and the results here are for another, which is ferrimagnetic, with a net moment of 0.99 μB per formula unit (μ₀M = 0.052 T). Spins are opposed in half of the V–V pairs at 2.83 Å and in half at 3.96 Å. The moments within atomic spheres, whose radii are about 0.4 of each atom's shortest bond and so grow with it, are V 0.42 and −0.37 μB. DFT often gives a metal weak moments that the real one lacks, so these may not be real.", "This is the lowest state found from 14 collinear starts. On the structure relaxed from parallel spins, rougher runs with fewer k-points give the states these energies in meV per V, by the share of V–V pairs that are opposed: parallel (0.3 μB on only 3/4 of the V), 0.0; parallel (0.2 μB on V), 0; 2/3 at 2.82 Å and none at 3.96 Å (0.2 μB on V), +0.5; no moments, +2.0. The order that ends lowest has half at 2.82 Å and half at 3.96 Å opposed. With each relaxed and with the full k-points, this state lies 3.3 meV per V below parallel spins. The list leaves out further states, from +33 up.", "This order strains the crystal by up to 0.5% and shifts atoms by up to 0.04 Å, which is averaged out in the structure above.", "Band gap (rev-vdW-DF2): none, so it is a metal. The density of states at the Fermi level, averaged over about 0.1 eV, is 0.49 per eV per atom. Its spin polarisation is 86%, in favour of the majority spin. It is on the verge of being a half-metal, and isn't counted as one: the minority spin has a gap of 0.24 eV, with the Fermi level within 0.05 eV of its upper edge."], "on_the_method": {"caveats": ["Its ground state is ferrimagnetic by opposed spins, unequal in size or number, on sites that are all alike in the starting structure."]}}, "run_times": {"this_calculation": ["VASP, rev-vdW-DF2 single point, 18 runs (13 atoms): from 47 s (5×5×5 k-mesh, light settings) to 4.5 min (4×4×4 k-mesh, spin-polarised, light settings) on 16 vCPUs, summing to 41 min.", "VASP, rev-vdW-DF2 single point, 4 runs (26 atoms, spin-polarised): from 3.3 min to 9.0 min (both of those: 64 k-points, light settings) on 32 vCPUs, summing to 21 min.", "The learned potential PET-OMat, finite-difference Hessian to precondition DFT's relaxation, 8 runs: from 8 s (13 atoms) to 10 s (26 atoms) on 4 vCPUs (Intel Xeon), summing to 71 s.", "VASP, rev-vdW-DF2 relaxation, 6 runs (13 atoms, spin-polarised): from 4.9 min (5×5×5 k-mesh, 4 steps) to 25 min (6×6×6 k-mesh, 6 steps) on 16 vCPUs, summing to 60 min.", "VASP, rev-vdW-DF2 relaxation, 2 runs (26 atoms, 64 k-points, spin-polarised, 3 steps): 11 to 12 min each on 32 vCPUs (AMD EPYC).", "VASP, rev-vdW-DF2 single point with band energies (13 atoms, 6×6×6 k-mesh, bands at 70 k-points, spin-polarised): 8.1 min on 16 vCPUs (AMD EPYC).", "Together these used 53 vCPU-hours."]}}